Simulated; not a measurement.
{"formula": "Ag8In4Ga", "space_group": "Pmm2", "property": "orbital make-up of the electronic states", "method": {"name": "r²SCAN, with Löwdin's projections of the states", "program": "our DFT code", "known_error": "In our tests on 61 crystals, our DFT code and VASP agreed within 0.05 eV on a centre and 1 point on a share nine times in ten, but another choice of orbitals often changes a share by 10 to 60% of itself, and typically moves a centre by 0.1 eV, or by 0.3 for an early metal's d and 0.7 for a metal's p."}, "notes": ["Our DFT code projects the states on free atoms' orbitals, made orthogonal by Löwdin's method, and our own script averages over energy, so counts and shares are approximate.", "A shell's centre is the mean energy of the middle 80% of its filled states, over all its element's atoms, and its marks are the means around their 10% and 90% points. Its count includes its share of the bonds, so a formally empty shell has one too.", "Energies are from the Fermi level, and states are counted down to −12 eV, or −17 for In 5s, In 5p, Ga 4s and Ga 4p. A shell may have gaps between its marks, so its centre is a mean and needn't be a level. Weight in a distant band can pull a mark far out, and the centre too.", "Densities of states are of both spins, and are converged to about 5%, except beside narrow peaks and in dips. Those at the Fermi level are averaged over about 0.1 eV, so beside a steep edge they take in its tail.", "The rest of the states lies in shells that aren't named, such as most elements' outer s, or in no orbital, as between the atoms. Most metals' empty p shells aren't projected on, so their neighbours' counts and shares take in part of that weight.", "These states are calculated without spin–orbit coupling, which would split In 5p."], "structure": {"cell": {"a": 3.836, "b": 4.338, "c": 15.37}, "sites": [["Ag", "1a", 0, 0, 0], ["Ag", "1a", 0, 0, 0.2753], ["Ag", "1b", 0, 0.5, 0.4246], ["Ag", "1b", 0, 0.5, 0.7219], ["Ag", "1c", 0.5, 0, 0.138], ["Ag", "1c", 0.5, 0, 0.7133], ["Ag", "1d", 0.5, 0.5, 0.2757], ["Ag", "1d", 0.5, 0.5, 0.5712], ["In", "1a", 0, 0, 0.5747], ["In", "1b", 0, 0.5, 0.1255], ["In", "1c", 0.5, 0, 0.4132], ["In", "1d", 0.5, 0.5, 0.9142], ["Ga", "1a", 0, 0, 0.8341]], "relaxed_in": "r²SCAN", "starting_structure": "a calculated one from the Alexandria database"}, "values": {"filled_shells": {"Ag 4d": {"electrons_per_atom": 9.8, "centre_eV": -5.17, "lower_mark_eV": -6.2, "upper_mark_eV": -4.0}, "In 5s": {"electrons_per_atom": 1.4, "centre_eV": -5.36, "lower_mark_eV": -8.5, "upper_mark_eV": -1.1}, "In 5p": {"electrons_per_atom": 2.2, "centre_eV": -3.41, "lower_mark_eV": -7.1, "upper_mark_eV": -0.5}, "Ga 4s": {"electrons_per_atom": 1.4, "centre_eV": -6.26, "lower_mark_eV": -8.8, "upper_mark_eV": -1.7}, "Ga 4p": {"electrons_per_atom": 2.3, "centre_eV": -3.18, "lower_mark_eV": -6.7, "upper_mark_eV": -0.4}}, "states_at_the_fermi_level_per_eV_per_atom": 0.32, "mean_states_per_eV_per_atom_in_ranges_from_the_fermi_level": {"−1.5 to 0 eV": 0.32, "−0.3 to 0 eV": 0.31, "0 to 0.3 eV": 0.3, "0 to 1.5 eV": 0.31}, "shares_at_the_fermi_level_percent": {"In 5p": 40, "Ga 4p": 13, "In 5s": 13, "Ag 4d": 10, "Ga 4s": 2, "the rest": 23}, "states_at_the_fermi_level_per_eV_per_atom_of_its_element": {"Ag 4d": 0.05, "In 5s": 0.13, "In 5p": 0.42, "Ga 4s": 0.085, "Ga 4p": 0.52}}, "ground_state": {"method": "r²SCAN", "program": "our DFT code", "energy_above_hull_meV_per_atom": 77, "magnetic_order": "none"}, "notes_on_the_results": {"notes": ["Within 1.5 eV of the Fermi level the density of states, per eV and atom and averaged over about 0.1 eV, is highest (0.34) at +1.10 eV. Within 1.5 eV of the Fermi level it is lowest (0.28) at +1.45 eV."]}, "run_times": {"this_property": ["Our DFT code, r²SCAN single point with density of states (13 atoms, 216 k-points, 1,275-point k-mesh for the density of states): 2.8 min on 16 vCPUs (Intel Xeon)."]}}